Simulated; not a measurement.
{"formula": "Ti2Mn2Ir2ZnAl", "space_group": "P-4m2", "property": "Mössbauer parameters", "of": {"nucleus": "193Ir"}, "method": {"name": "r²SCAN", "program": "dft", "known_error": "These runs use the DFT code's usual PAW data, as the ground state did."}, "notes": ["The hyperfine field rests on the calculated magnetic order, leaves out its orbital and dipolar parts, which can be as large, and isn't given as a value. It has hardly been tested at this nucleus, and may be several times off.", "Spin–orbit coupling is left out, which can move the gradients at and beside Ir. In our tests it moved some heavy elements' by next to nothing, and Bi's in Bi₂Se₃ by over half.", "The gradients are those of the magnetic state, whose order, uneven filling of the orbitals or slight distortion can give a site a gradient or an asymmetry that the structure's symmetry forbids.", "The remaining notes are on the crystal's structure and ground state.", "r²SCAN can give a metal moments that are too large, or that the real one lacks, and can choose the wrong order."], "structure": {"cell": {"a": 4.408, "c": 5.903}, "sites": [["Ti", "1a", 0, 0, 0], ["Ti", "1c", 0.5, 0.5, 0.5], ["Mn", "2g", 0, 0.5, 0.2431], ["Ir", "2g", 0, 0.5, 0.7433], ["Zn", "1b", 0.5, 0.5, 0], ["Al", "1d", 0, 0, 0.5]], "relaxed_in": "r²SCAN", "starting_structure": "a calculated one from the Open Quantum Materials Database"}, "values": {"sites": {"Ir": {"isomer_shift_mm_per_s": 0.98, "quadrupole_splitting_mm_per_s": -0.47, "Vzz_1e21_V_per_m2": -2.95, "asymmetry": 0.38, "Vzz_axis": "along c", "contact_hyperfine_field_T": null}}}, "ground_state": {"method": "r²SCAN", "program": "dft", "energy_above_hull_meV_per_atom": 27, "magnetic_order": "antiferromagnetic"}, "notes_on_the_results": {"notes": ["The parameters are for atoms at rest. Velocities are for the γ ray of 73 keV. The splitting has the sign of eQVzz, for the ground level's tabulated quadrupole moment Q of +751 mb (Stone, IAEA, INDC(NDS)-0833, 2021).", "At Ir the calculation gives a contact hyperfine field of size 3.6 T.", "By Löwdin's projections in the DFT code, Ir's d orbitals hold 8.13 electrons, and dxy + dx²−y² − (dxz + dyz)/2 − dz² is +0.02, with z along the axis of Vzz. These counts move charge from anions to cations, so they compare only between sites with like neighbours, and to about 0.03 electron. A positive imbalance makes Vzz more positive, but uneven p orbitals, which aren't counted, often outweigh it.", "The isomer shift is against Ir metal, from the density at the nucleus by a straight line that is fitted to the measured shifts of 7 sites. So few sites make the known error itself unsure, and five of them are complex ions, which we calculated in salts of our own choice."]}, "run_times": {"this_property": ["r²SCAN single point with electric field gradients (16 atoms, 800 k-points, spin-polarised): 3.5 min on 16 vCPUs (Intel Xeon).", "r²SCAN single point with electric field gradients on a coarser k-mesh as a check (16 atoms, 432 k-points, spin-polarised): 2.6 min on 16 vCPUs (Intel Xeon).", "r²SCAN single point (16 atoms, 8×8×8 k-mesh, spin-polarised): 61 s on 16 vCPUs (AMD EPYC).", "Together these used 1.9 vCPU-hours."]}}